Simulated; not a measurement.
{"formula": "HfZnGe", "space_group": "P4/nmm", "property": "orbital make-up of the electronic states", "method": {"name": "r²SCAN, with Löwdin's projections of the states", "program": "our DFT code", "known_error": "In our tests on 61 crystals, our DFT code and VASP agreed within 0.05 eV on a centre and 1 point on a share nine times in ten, but another choice of orbitals often changes a share by 10 to 60% of itself, and typically moves a centre by 0.1 eV, or by 0.3 for an early metal's d and 0.7 for a metal's p."}, "notes": ["Our DFT code projects the states on free atoms' orbitals, made orthogonal by Löwdin's method, and our own script averages over energy, so counts and shares are approximate.", "A shell's centre is the mean energy of the middle 80% of its filled states, over all its element's atoms, and its marks are the means around their 10% and 90% points. Its count includes its share of the bonds, so a formally empty shell has one too.", "In our tests against measurement (in arXiv:1505.05245 and arXiv:2007.11150), r²SCAN put the d states of Zn and Cd 1.6 to 3.2 eV too high.", "Energies are from the Fermi level, and states are counted down to −17 eV. A shell may have gaps between its marks, so its centre is a mean and needn't be a level. Weight in a distant band can pull a mark far out, and the centre too.", "Densities of states are of both spins, and are converged to about 5%, except beside narrow peaks and in dips. Those at the Fermi level are averaged over about 0.1 eV, so beside a steep edge they take in its tail.", "The rest of the states lies in shells that aren't named, such as most elements' outer s, or in no orbital, as between the atoms. Most metals' empty p shells aren't projected on, so their neighbours' counts and shares take in part of that weight.", "These states are calculated without spin–orbit coupling, which would split Hf 5d."], "caution": "The crystal's structure or ground state is in some doubt; see the notes after the results.", "values": {"filled_shells": {"Hf 5d": {"electrons_per_atom": 3.4, "centre_eV": -2.76, "lower_mark_eV": -7.7, "upper_mark_eV": -0.6}, "Zn 3d": {"electrons_per_atom": 9.9, "centre_eV": -8.3, "lower_mark_eV": -8.8, "upper_mark_eV": -7.9}, "Ge 4s": {"electrons_per_atom": 1.4, "centre_eV": -9.93, "lower_mark_eV": -11.6, "upper_mark_eV": -5.5}, "Ge 4p": {"electrons_per_atom": 3.3, "centre_eV": -4.11, "lower_mark_eV": -7.4, "upper_mark_eV": -2.1}}, "states_at_the_fermi_level_per_eV_per_atom": 0.4, "mean_states_per_eV_per_atom_in_ranges_from_the_fermi_level": {"−1.5 to 0 eV": 0.32, "−0.3 to 0 eV": 0.3, "0 to 0.3 eV": 0.42, "0 to 1.5 eV": 0.42}, "shares_at_the_fermi_level_percent": {"Hf 5d": 65, "Ge 4p": 11, "Ge 4s": 5, "Zn 3d": 1, "the rest": 18}, "states_at_the_fermi_level_per_eV_per_atom_of_its_element": {"Hf 5d": 0.78, "Zn 3d": 0.018, "Ge 4s": 0.062, "Ge 4p": 0.13}}, "structure": {"origin_choice": 2, "cell": {"a": 3.782, "c": 7.046}, "sites": [["Hf", "2c", 0.25, 0.25, 0.3511], ["Zn", "2a", 0.75, 0.25, 0], ["Ge", "2c", 0.25, 0.25, 0.7355]], "relaxed_in": "r²SCAN", "starting_structure": "a calculated one from the Alexandria database"}, "ground_state": {"method": "r²SCAN", "program": "our DFT code", "energy_above_hull_meV_per_atom": 53, "magnetic_order": "none"}, "notes_on_the_results": {"notes": ["Within 1.5 eV of the Fermi level the density of states, per eV and atom and averaged over about 0.1 eV, is highest (0.61) at the lower end of that range. Within 1.5 eV of the Fermi level it is lowest (0.21) at −0.35 eV.", "The remaining notes are on the crystal's structure and ground state.", "The crystal's relaxation began in space group P2_1/m with 6 atoms in the primitive cell, and ended within 0.03 Å of the higher symmetry of space group P4/nmm.", "Another structure of this formula, one built by analogy with a form of HfCuGe, in space group I4/mmm, lies 53 meV per atom below the crystal."]}, "run_times": {"this_property": ["Our DFT code, r²SCAN single point with density of states (6 atoms, 405 k-points, 2,890-point k-mesh for the density of states): 56 s on 4 vCPUs (Intel Xeon)."]}}